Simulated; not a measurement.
{"formula": "SrSnO3", "space_group": "R-3c", "property": "Seebeck coefficient against doping and temperature", "of": {"carriers": "electrons"}, "method": {"name": "Boltzmann equation at a constant relaxation time, on HSE06's bands with spin–orbit coupling, as our own script fitted them to its levels and r²SCAN's", "program": "The DFT code and BoltzTraP2 26.3.1", "known_error": "In our only tests with gaps over 1 eV in r²SCAN, on three oxides and TiCoSb, whose gaps reach 2.2 eV, it fell short of all 14 measured coefficients, typically by a third."}, "notes": ["BoltzTraP2 interpolated the bands from 181 k-points that symmetry leaves distinct, and misses further points near the edges by about 2 meV.", "Each mass is that of one parabolic band with as many electrons and the same conductivity or Seebeck coefficient.", "The values without an axis are for grains of all orientations side by side.", "While one sign of carrier conducts, the coefficient depends on how the relaxation time changes with energy, and not on its length. The second set of values has scattering in proportion to the density of states, which in doped crystals missed measurements by more, nearly always falling short, and sometimes had the wrong sign.", "The highest power factor is sought among the dopings of 10¹⁷ to 10²¹ per cm³ that give the coefficient the carriers' own sign, and leave the Fermi level within 0.5 eV of the gap.", "Doping only moves the Fermi level in the static crystal's bands, which is crude at 10²¹ per cm³. Phonon drag and polarons are left out, and whether the crystal can be so doped or so heated isn't calculated.", "The remaining notes are on the crystal's structure and ground state.", "The gap in r²SCAN is typically 20 to 30% too narrow, by our tests."], "caution": "Some of these results are doubtful; see the notes after them.", "values": {"net_doping_per_cm3": [1e+18, 1e+19, 1e+20, 1e+21], "seebeck_coefficient_microvolt_per_K": {"300 K": [-349, -164, -46, null], "600 K": [-438, -245, -88, null], "900 K": [-491, -296, -123, null]}, "seebeck_coefficient_with_scattering_by_density_of_states_microvolt_per_K": {"300 K": [-302, -127, -28, null], "600 K": [-391, -201, -58, null], "900 K": [-443, -249, -86, null]}, "seebeck_coefficient_by_axis_microvolt_per_K": {"a": {"300 K": [-350, -164, -46, null], "600 K": [-438, -245, -88, null], "900 K": [-492, -296, -123, null]}, "c": {"300 K": [-349, -164, -45, null], "600 K": [-438, -244, -87, null], "900 K": [-490, -295, -122, null]}}, "conductivity_over_relaxation_time_1e18_per_ohm_m_s": {"300 K": [0.086, 0.86, 8.2, null], "600 K": [0.085, 0.84, 8.1, null], "900 K": [0.083, 0.83, 8.0, null]}, "conductivity_over_relaxation_time_by_axis_1e18_per_ohm_m_s": {"a": {"300 K": [0.082, 0.81, 7.7, null], "600 K": [0.08, 0.8, 7.7, null], "900 K": [0.079, 0.79, 7.6, null]}, "c": {"300 K": [0.095, 0.95, 9.0, null], "600 K": [0.093, 0.93, 8.9, null], "900 K": [0.091, 0.91, 8.7, null]}}, "fermi_level_above_the_conduction_band_bottom_eV": {"300 K": [-0.04, 0.04, 0.23, null], "600 K": [-0.13, 0.0, 0.22, null], "900 K": [-0.25, -0.06, 0.21, null]}, "conductivity_mass_in_electron_masses": {"300 K": [0.33, 0.33, 0.35, null], "600 K": [0.33, 0.33, 0.35, null], "900 K": [0.34, 0.34, 0.35, null]}, "seebeck_mass_in_electron_masses": {"300 K": [0.32, 0.32, 0.33, null], "600 K": [0.33, 0.33, 0.33, null], "900 K": [0.33, 0.33, 0.33, null]}, "highest_power_factor_over_relaxation_time_1e10_W_per_m_K2_s": {"300 K": 2.4, "600 K": 6.6, "900 K": 12}, "doping_at_that_power_factor_per_cm3": {"300 K": 2e+19, "600 K": 5e+19, "900 K": 9e+19}, "seebeck_coefficient_at_that_power_factor_microvolt_per_K": {"300 K": -130, "600 K": -131, "900 K": -132}, "gap_of_these_bands_eV": 3.48}, "structure": {"cell": {"a": 5.75, "c": 13.9}, "sites": [["Sr", "6a", 0, 0, 0.25], ["Sn", "6b", 0, 0, 0], ["O", "18e", 0.4389, 0, 0.25]], "relaxed_in": "r²SCAN", "starting_structure": "a calculated one from the Open Quantum Materials Database"}, "ground_state": {"method": "r²SCAN", "program": "dft", "energy_above_hull_meV_per_atom": 0, "magnetic_order": "none"}, "notes_on_the_results": {"notes": ["The bands are r²SCAN's, corrected by a fit to HSE06's own levels at 54 k-points. Near the edges the fit misses a point that is left out of it by about 6 meV, on average.", "The bands have a gap of 3.48 eV, against a gap of 2.57 eV in r²SCAN with spin–orbit coupling.", "Within 0.3 eV of their bottom, the conduction bands have minima at Γ (one valley).", "A null Seebeck coefficient at one doping is where the Fermi level would lie over 0.5 eV beyond the gap, which wasn't calculated."]}, "run_times": {"this_property": ["r²SCAN+SOC single point with band energies, 4 runs (10 atoms, 4×4×4 k-mesh): from 5 s (bands at 22 k-points) to 18 s (bands at 127 k-points) on 16 vCPUs, summing to 45 s.", "r²SCAN+SOC single point with band energies (10 atoms, 4×4×4 k-mesh, bands at 6 k-points): 18 s on 4 vCPUs (Intel Xeon).", "Gaussian-process model of a hybrid's correction to the bands, 3 runs: 1 to 2 s each on 4 vCPUs (AMD EPYC), summing to 4 s.", "HSE06+SOC single point with band energies, 2 runs (10 atoms, 3×3×3 k-mesh, light settings): 52 s (bands at 20 k-points) and 2.1 min (bands at 28 k-points) on 16 vCPUs (Intel Xeon).", "BoltzTraP2, band interpolation and Boltzmann transport (10 atoms, 11 bands, 181 irreducible k-points): 7 s on 4 vCPUs (AMD EPYC).", "BoltzTraP2, band interpolation and search for valleys (10 atoms, 11 bands, 181 irreducible k-points): 3 s on 4 vCPUs (AMD EPYC).", "Together these used 61 vCPU-minutes."]}}